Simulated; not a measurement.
{"formula": "CuScTe2", "space_group": "P2/m", "property": "optical response and colour of a metal", "method": {"name": "r²SCAN+rVV10", "program": "dft", "known_error": "In our tests on 21 metals, its reflectance near 633 nm missed the measured one by 4 percentage points in the median, but by 19 to 28 in copper, TiN and AuAl₂, and in an earlier test by 38 in VN."}, "notes": ["The spectrum is that of independent particles, without local fields or spin–orbit coupling. The free electrons' damping isn't calculated, but taken as 0.1 eV. The transitions between bands are smeared by 0.1 eV, and their lifetimes, which would smooth peaks and dips, are left out.", "A reflectance is a flat surface's at normal incidence, and the colour is that of its mirror reflection in daylight. They and ε are means over polarisations. The film is free-standing and has that mean ε, and the sunlight is AM1.5G. The sphere is far smaller than the wavelength, and a value for a range is a mean over photon energy. The dip is the lowest clear local minimum from 390 to 750 nm, and its place is only rough.", "r²SCAN+rVV10 puts the filled d bands of Cu too high, so any transitions from them begin too low, in a true metal by some tenths of an eV.", "The remaining notes are on the crystal's structure and ground state.", "r²SCAN+rVV10 puts Cu's and Ag's filled d levels too high, so such a compound's gap is typically 0.6 to 1.1 eV too narrow, and can close."], "caution": "Some of these results are doubtful; see the notes after them.", "values": {"unscreened_plasma_energy_of_free_electrons_eV": null, "polarisation_of_plasmon_and_onset": "none, as they are those of the mean ε", "lowest_plasmon_eV": null, "interband_onset_eV": 0.84, "reflectance_percent": {"450 nm": 41, "550 nm": 37, "633 nm": 39, "650 nm": 40}, "permittivity_at_633_nm": {"ε1": 8.7, "ε2": 12}, "dip_in_reflectance": {"wavelength_nm": 550, "reflectance_percent": 37}, "interband_ε2": {"0.5 eV": 0.04, "0.75 eV": 0.51, "1 eV": 4.3, "1.25 eV": 9.5, "1.5 eV": 13, "2 eV": 11, "3 eV": 13, "5 eV": 6.2}, "colour_CIELAB": {"L*": 68, "a*": 2, "b*": -4, "C*": 4}, "sunlight_absorbed_by_an_opaque_piece_percent": 59, "daylight_through_a_10_nm_film_percent": 37, "width_of_hyperbolic_range_eV": 0.0, "absorption_of_a_small_sphere_in_water_um2_per_um3": {"400 to 700 nm": 11, "700 to 1350 nm": 2.9}, "mean_interband_ε2_from_800_to_2500_nm": 5.5}, "structure": {"cell": {"a": 6.75, "b": 4.16, "c": 7.194, "beta": 91.78}, "sites": [["Cu", "2m", 0.3718, 0, 0.3491], ["Sc", "1a", 0, 0, 0], ["Sc", "1f", 0, 0.5, 0.5], ["Te", "2m", 0.2462, 0, 0.6813], ["Te", "2n", 0.255, 0.5, 0.1654]], "relaxed_in": "r²SCAN+rVV10", "starting_structure": "a calculated one from the Alexandria database"}, "ground_state": {"method": "r²SCAN+rVV10", "program": "dft", "energy_above_hull_meV_per_atom": 29, "magnetic_order": "none"}, "notes_on_the_results": {"notes": ["In this method it is a semimetal, whose few free carriers depend on how the Fermi level is smeared. Their plasma energy comes out about 0.1 eV, which is too rough to count as a value, and the plasmon gets none either.", "Up to 8 eV, the mean ε₂ of the transitions between bands has local peaks of 14 at 1.7 eV, 13 at 2.9 eV and 8.1 at 5.7 eV. It first reaches 1 at 0.84 eV.", "At 633 nm, depending on the polarisation, the reflectance runs from 37 to 42%, a contrast of 5 points.", "The absorption of a small sphere of it in water has no strong, clear peak between 0.5 and 5 eV, but rises to 43 μm² per μm³ by 5 eV. The sphere's plasmon needs ε₁ near −3.5 and a small ε₂.", "From 6.63 eV to 7.24 eV, ε₁ is negative for one polarisation and positive for another, and that is the widest of several such stretches. But to count as hyperbolic it has to be larger in size than ε₂ in both, and no such range is 0.05 eV wide. Within that stretch it comes nearest at 7.08 eV, where ε is −0.89 + 5.5i at 18° from a and 0.62 + 6.1i along b.", "The remaining notes are on the crystal's structure and ground state.", "Another structure of this formula, one built by analogy with a form of AgScS₂, in space group R3m, lies 21 meV per atom below the crystal."]}, "run_times": {"this_property": ["r²SCAN+rVV10 single point with independent-particle optics (8 atoms, 288 k-points, 72-point k-mesh for the optics, 129 bands, k·p interpolation between the k-points): 28 s on 16 vCPUs (Intel Xeon)."]}}